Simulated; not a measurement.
{"material": "Pd₂Si on AlGaN₂(0001)", "family": "contacts to nitride semiconductors", "design": {"semiconductor": "AlGaN2", "face": "(0001)", "contact": "Pd2Si"}, "name": "Pd₂Si on AlGaN₂(0001)", "semiconductor": "AlGaN2", "semiconductor_face": "(0001)", "contact": "Pd2Si", "contact_structure": "Fe₂P type", "contact_space_group": "P-62m", "spin": "none, so any magnetic order is left out", "terminating_element": null, "segregated_element": null, "method": "Periodic cells of alternating semiconductor and contact, each with two interfaces and its own orientation of the contact, which takes the strain. The learned potential PET-MAD chose each cell's endings and arrangement. Our DFT code then relaxed all but the semiconductor's middle in r²SCAN (PAW, 480 eV). A barrier joins r²SCAN's Fermi level to the bulk's HSE06 band edges through the electrostatic potential in that middle, with spin–orbit coupling in the valence edge. It is the named face's, and the interface energy is the mean of that face's and the opposite one's. The interface energy is against the bulk semiconductor and the strained contact, whose strain energy is the learned potential's, at the chemical potentials given, which are in the middle of any range that is left free, and against the pure element for any added atoms. That with no reservoir has each cell at the potentials that favour it least, of those that the two crystals allow with the difference between the two mixed elements held as given. A relaxation has settled once its forces are under 0.12 eV/Å and the next step promises under 0.03 eV, or once they are under 0.35 eV/Å and two steps have gained under 0.03 eV.", "check_against_measurements": {"summary": "This method failed its comparison with measurements on such contacts. Against published electron barriers of 13 contacts on GaN and AlN, it was 1.16 eV off (root mean square), though studies of n-type and p-type layers differ by more than that among themselves. Within one study, the difference between two contacts was 1.00 eV off, which is worse than the 0.42 eV of predicting none. AlGaN₂, BN, most compounds and interface energies are unchecked. That comparison came before the search was made to favour stoichiometric faces, and a rerun of most of its cases was still worse than predicting none. The calculated gaps of GaN and AlN are 3.15 and 5.61 eV, against a measured 3.43 (Liu et al., MRS Proceedings) and 6.02 (Physical Review B 82, 075208, 2010). So these values are this method's, and aren't known to be a real contact's.", "properties": {}}, "notes": ["across this face the ordered alloy is a stack of pure planes, and each face is tried with only three of its four endings, so which parent compound's layer the contact meets, and a surplus of up to a plane, needn't be a preference", "on this polar face the barrier is rough, as the potential's slope in the semiconductor's middle is followed in a straight line to the face", "every interface is clean and at 0 K; the search lets the outer 3 to 4 Å of each crystal mix, which for a reactive metal can take up most or all of the contact, as that may be only 11 Å thick", "the search is short and can miss the lowest arrangement, and the barriers have no image lowering or band bending", "the k-mesh is shifted to leave out the zone's centre, so states at a band's very edge aren't sampled; a negative barrier means that the Fermi level lies in the band, and its size is rough", "VASP supplied the band edges' small steps from the k-mesh to the true extrema, and the spin–orbit shift", "the two mixed elements' chemical potentials differ as the energies of formation of AlN and GaN do, or as nearly as the contact allows", "in choosing the cells, any more or less N than a stoichiometric face has was priced at whichever end of the semiconductor's range of chemical potentials favours it least", "AlGaN₂ is an ordered crystal, which stands for the alloy with equal parts", "the search could add or remove outer atoms, so the element that meets the contact needn't be the one that usually ends this face"], "electron_barrier_eV": 2.03, "hole_barrier_eV": 2.16, "hse06_band_gap_eV": 4.18, "interface_energy_J_per_m2": 1.87, "interface_energy_with_no_reservoir_J_per_m2": 1.87, "values_are": "means over the cells", "cells_without_a_result": 0, "barrier_standard_error_eV": 0.19, "barrier_standard_error_is": "from the 0.27 eV by which such a contact's cells usually scatter", "chemical_potentials_against_the_elements_eV": {"Al": -2.6, "Ga": -0.65, "N": -0.65, "Pd": -0.52, "Si": -1.04}, "cells": [{"contact_face": "(0001)", "contact_strains_percent": [-2.8, -2.8], "area_angstrom2": 34.3, "formula": "Al16Ga20N36Pd24Si12", "electron_barrier_eV": 2.08, "hole_barrier_eV": 2.1, "interface_energy_J_per_m2": 1.82, "rough_electron_barrier_at_the_opposite_face_eV": 2.72, "k_mesh": [6, 6, 1], "largest_force_eV_per_angstrom": 0.073, "relaxation_settled": true, "thickest_mixed_layer_angstrom": 0.0, "contact_atoms": 36, "contact_atoms_over_3.6_angstrom_from_the_semiconductors": 27, "structure_from_the_learned_potential": {"lattice_angstrom": [[6.291, 0.0, 0.0], [-3.145, 5.448, 0.0], [3.12, -0.791, 38.283]], "species": ["Pd", "Pd", "Pd", "Si", "Si", "Pd", "Pd", "Pd", "Si", "N", "N", "N", "N", "Ga", "Ga", "Ga", "Ga", "N", "N", "N", "N", "Al", "Al", "Al", "Al", "N", "N", "N", "N", "Ga", "Ga", "Ga", "Ga", "N", "N", "N", "N", "Al", "Al", "Al", "Al", "N", "N", "N", "N", "Ga", "Ga", "Ga", "Ga", "N", "N", "N", "N", "Al", "Al", "Al", "Al", "N", "N", "N", "N", "Ga", "Ga", "Ga", "Ga", "N", "N", "N", "N", "Al", "Al", "Al", "Al", "N", "N", "N", "N", "Ga", "Ga", "Ga", "Ga", "Pd", "Pd", "Pd", "Si", "Si", "Si", "Pd", "Pd", "Pd", "Si", "Pd", "Pd", "Pd", "Si", "Si", "Pd", "Pd", "Pd", "Si", "Pd", "Pd", "Pd", "Si", "Si", "Pd", "Pd", "Pd"], "cartesian_positions_angstrom": [[-1.639, 5.357, -14.326], [0.897, 4.07, -14.318], [3.892, 1.462, -14.319], [0.004, 1.815, -14.316], [3.148, 3.631, -13.638], [1.727, 2.039, -12.545], [-1.056, 3.196, -12.542], [5.628, 0.212, -12.542], [3.15, -0.002, -12.329], [3.145, -0.0, -10.563], [1.584, 2.677, -10.473], [-1.54, 2.756, -10.473], [6.245, 0.011, -10.472], [-0.0, 1.815, -9.841], [-1.625, 4.556, -9.87], [3.186, 1.852, -9.869], [1.584, 4.485, -9.87], [-1.574, 4.554, -7.9], [3.159, 1.809, -7.9], [1.561, 4.53, -7.899], [-0.0, 1.815, -7.868], [1.575, 2.714, -7.323], [-1.567, 2.73, -7.323], [6.282, 0.001, -7.323], [-0.0, 5.447, -7.32], [-0.005, -0.002, -5.426], [-1.574, 2.729, -5.426], [3.144, 0.0, -5.426], [1.576, 2.722, -5.426], [1.571, 4.538, -4.76], [3.148, 1.817, -4.76], [-1.575, 4.543, -4.76], [-0.001, 1.816, -4.764], [1.573, 4.54, -2.798], [3.145, 1.816, -2.798], [-1.573, 4.54, -2.798], [0.0, 1.816, -2.798], [0.0, 0.0, -2.226], [-1.573, 2.724, -2.226], [3.145, 0.0, -2.226], [1.573, 2.724, -2.226], [0.0, 0.0, -0.334], [-1.573, 2.724, -0.334], [3.145, 0.0, -0.334], [1.573, 2.724, -0.334], [1.573, 4.54, 0.334], [3.145, 1.816, 0.334], [-1.573, 4.54, 0.334], [0.0, 1.816, 0.334], [1.573, 4.54, 2.3], [3.145, 1.816, 2.3], [-1.573, 4.54, 2.3], [0.0, 1.816, 2.3], [0.0, 0.0, 2.872], [-1.573, 2.724, 2.872], [3.145, 0.0, 2.872], [1.573, 2.724, 2.872], [-0.003, -0.0, 4.771], [-1.575, 2.724, 4.768], [3.142, 0.003, 4.768], [1.574, 2.724, 4.769], [1.566, 4.541, 5.426], [3.146, 1.817, 5.43], [-1.573, 4.54, 5.425], [0.0, 1.818, 5.423], [-1.575, 4.539, 7.394], [0.004, 1.816, 7.391], [1.561, 4.541, 7.396], [3.151, 1.818, 7.405], [3.139, 5.446, 7.941], [1.575, 2.726, 7.957], [-1.563, 2.726, 7.96], [3.134, 0.002, 7.972], [3.12, 5.44, 9.832], [1.584, 2.725, 9.862], [-0.032, 5.456, 9.888], [-1.54, 2.723, 9.875], [3.158, 1.84, 10.538], [1.555, 4.54, 10.527], [0.033, 1.788, 10.534], [-1.615, 4.552, 10.58], [3.971, 3.247, 12.837], [0.827, 0.625, 12.84], [1.466, 4.667, 13.023], [0.022, 2.828, 13.133], [3.14, 1.048, 13.139], [3.159, 4.651, 14.734], [-0.705, 4.662, 14.783], [5.067, 1.414, 14.798], [1.925, 2.458, 14.812], [3.121, 1.023, 16.704], [1.477, 4.656, 16.577], [3.949, 3.239, 16.637], [0.792, 0.628, 16.637], [-0.02, 2.842, 16.723], [3.109, 4.656, 18.454], [4.991, 1.352, 18.469], [1.865, 2.501, 18.47], [-0.656, 4.669, 18.471], [3.122, 1.025, 20.316], [1.48, 4.631, 20.305], [3.967, 3.246, 20.286], [0.776, 0.644, 20.288], [-0.021, 2.84, 20.509], [3.126, 4.655, 22.132], [4.941, 1.334, 22.129], [1.95, 2.44, 22.128], [-0.668, 4.744, 22.13]]}, "structure_relaxed_in_r2scan": {"lattice_angstrom": [[6.291, 0.0, 0.0], [-3.145, 5.448, 0.0], [3.125, -0.78, 38.304]], "species": ["Pd", "Pd", "Pd", "Si", "Si", "Pd", "Pd", "Pd", "Si", "N", "N", "N", "N", "Ga", "Ga", "Ga", "Ga", "N", "N", "N", "N", "Al", "Al", "Al", "Al", "N", "N", "N", "N", "Ga", "Ga", "Ga", "Ga", "N", "N", "N", "N", "Al", "Al", "Al", "Al", "N", "N", "N", "N", "Ga", "Ga", "Ga", "Ga", "N", "N", "N", "N", "Al", "Al", "Al", "Al", "N", "N", "N", "N", "Ga", "Ga", "Ga", "Ga", "N", "N", "N", "N", "Al", "Al", "Al", "Al", "N", "N", "N", "N", "Ga", "Ga", "Ga", "Ga", "Pd", "Pd", "Pd", "Si", "Si", "Si", "Pd", "Pd", "Pd", "Si", "Pd", "Pd", "Pd", "Si", "Si", "Pd", "Pd", "Pd", "Si", "Pd", "Pd", "Pd", "Si", "Si", "Pd", "Pd", "Pd"], "cartesian_positions_angstrom": [[-1.633, 5.34, -14.328], [0.918, 4.091, -14.325], [3.873, 1.481, -14.325], [0.007, 1.824, -14.352], [3.148, 3.641, -13.606], [1.714, 2.063, -12.56], [-1.064, 3.185, -12.556], [5.648, 0.224, -12.56], [3.151, 0.012, -12.312], [3.144, -0.001, -10.558], [1.589, 2.677, -10.467], [-1.539, 2.758, -10.465], [6.242, 0.012, -10.468], [0.001, 1.817, -9.843], [-1.63, 4.555, -9.862], [3.188, 1.857, -9.86], [1.587, 4.484, -9.862], [-1.574, 4.556, -7.894], [3.16, 1.81, -7.892], [1.561, 4.531, -7.894], [0.001, 1.816, -7.866], [1.575, 2.715, -7.319], [-1.564, 2.731, -7.319], [6.282, 0.004, -7.319], [0.0, 5.448, -7.313], [-0.004, -0.002, -5.422], [-1.573, 2.729, -5.423], [3.146, 0.0, -5.42], [1.577, 2.722, -5.422], [1.572, 4.537, -4.761], [3.148, 1.817, -4.761], [-1.575, 4.542, -4.761], [0.0, 1.816, -4.766], [1.573, 4.54, -2.798], [3.145, 1.816, -2.798], [-1.573, 4.54, -2.798], [0.0, 1.816, -2.798], [0.0, 0.0, -2.226], [-1.573, 2.724, -2.226], [3.145, 0.0, -2.226], [1.573, 2.724, -2.226], [0.0, 0.0, -0.334], [-1.573, 2.724, -0.334], [3.145, 0.0, -0.334], [1.573, 2.724, -0.334], [1.573, 4.54, 0.334], [3.145, 1.816, 0.334], [-1.573, 4.54, 0.334], [0.0, 1.816, 0.334], [1.573, 4.54, 2.3], [3.145, 1.816, 2.3], [-1.573, 4.54, 2.3], [0.0, 1.816, 2.3], [0.0, 0.0, 2.872], [-1.573, 2.724, 2.872], [3.145, 0.0, 2.872], [1.573, 2.724, 2.872], [-0.006, -0.005, 4.769], [-1.576, 2.719, 4.768], [3.139, -0.004, 4.767], [1.572, 2.72, 4.768], [1.563, 4.535, 5.424], [3.144, 1.81, 5.429], [-1.578, 4.534, 5.425], [-0.002, 1.813, 5.422], [-1.588, 4.527, 7.392], [-0.001, 1.809, 7.388], [1.552, 4.53, 7.389], [3.144, 1.802, 7.398], [3.126, 5.438, 7.943], [1.572, 2.715, 7.958], [-1.572, 2.712, 7.961], [3.123, -0.016, 7.973], [3.096, 5.429, 9.831], [1.591, 2.709, 9.855], [-0.055, 5.42, 9.88], [-1.548, 2.696, 9.87], [3.153, 1.802, 10.539], [1.534, 4.518, 10.551], [0.037, 1.781, 10.542], [-1.644, 4.528, 10.585], [3.997, 3.29, 12.878], [0.843, 0.65, 12.867], [1.489, 4.689, 13.056], [0.046, 2.858, 13.071], [3.164, 1.077, 13.121], [3.177, 4.689, 14.763], [-0.69, 4.694, 14.807], [5.079, 1.446, 14.802], [1.956, 2.471, 14.81], [3.133, 1.041, 16.68], [1.489, 4.665, 16.588], [3.965, 3.267, 16.646], [0.793, 0.664, 16.654], [-0.015, 2.865, 16.758], [3.12, 4.68, 18.472], [4.955, 1.342, 18.463], [1.925, 2.507, 18.466], [-0.654, 4.724, 18.46], [3.129, 1.044, 20.289], [1.481, 4.623, 20.314], [4.004, 3.275, 20.297], [0.764, 0.683, 20.29], [-0.014, 2.858, 20.576], [3.132, 4.678, 22.136], [4.894, 1.304, 22.134], [2.027, 2.435, 22.127], [-0.678, 4.837, 22.13]]}}, {"contact_face": "(10-10)", "contact_strains_percent": [3.7, -2.8], "area_angstrom2": 68.5, "formula": "Al32Ga40N72Pd54Si27", "electron_barrier_eV": 1.97, "hole_barrier_eV": 2.21, "interface_energy_J_per_m2": 1.91, "rough_electron_barrier_at_the_opposite_face_eV": 2.33, "k_mesh": [4, 4, 1], "largest_force_eV_per_angstrom": 0.073, "relaxation_settled": true, "thickest_mixed_layer_angstrom": 0.0, "contact_atoms": 81, "contact_atoms_over_3.6_angstrom_from_the_semiconductors": 62, "structure_from_the_learned_potential": {"lattice_angstrom": [[6.291, 0.0, 0.0], [0.0, 10.896, 0.0], [-2.561, -2.924, 40.423]], "species": ["Pd", "Pd", "Si", "Si", "Si", "Pd", "Pd", "Pd", "Pd", "Pd", "Pd", "Pd", "Pd", "Si", "Pd", "Pd", "Si", "Si", "N", "N", "N", "N", "N", "N", "N", "N", "Ga", "Ga", "Ga", "Ga", "Ga", "Ga", "Ga", "Ga", "N", "N", "N", "N", "N", "N", "N", "N", "Al", "Al", "Al", "Al", "Al", "Al", "Al", "Al", "N", "N", "N", "N", "N", "N", "N", "N", "Ga", "Ga", "Ga", "Ga", "Ga", "Ga", "Ga", "Ga", "N", "N", "N", "N", "N", "N", "N", "N", "Al", "Al", "Al", "Al", "Al", "Al", "Al", "Al", "N", "N", "N", "N", "N", "N", "N", "N", "Ga", "Ga", "Ga", "Ga", "Ga", "Ga", "Ga", "Ga", "N", "N", "N", "N", "N", "N", "N", "N", "Al", "Al", "Al", "Al", "Al", "Al", "Al", "Al", "N", "N", "N", "N", "N", "N", "N", "N", "Ga", "Ga", "Ga", "Ga", "Ga", "Ga", "Ga", "Ga", "N", "N", "N", "N", "N", "N", "N", "N", "Al", "Al", "Al", "Al", "Al", "Al", "Al", "Al", "N", "N", "N", "N", "N", "N", "N", "N", "Ga", "Ga", "Ga", "Ga", "Ga", "Ga", "Ga", "Ga", "Pd", "Pd", "Pd", "Si", "Si", "Si", "Pd", "Pd", "Pd", "Pd", "Pd", "Pd", "Si", "Si", "Si", "Pd", "Pd", "Pd", "Pd", "Pd", "Pd", "Si", "Si", "Si", "Pd", "Pd", "Pd", "Pd", "Pd", "Pd", "Si", "Si", "Si", "Pd", "Pd", "Pd", "Pd", "Pd", "Pd", "Si", "Si", "Si", "Pd", "Pd", "Pd", "Pd", "Pd", "Pd", "Si", "Si", "Si", "Pd", "Pd", "Pd", "Pd", "Pd", "Pd", "Si", "Si", "Si", "Pd", "Pd", "Pd"], "cartesian_positions_angstrom": [[3.167, 6.566, -14.906], [3.163, 9.995, -14.746], [0.788, 2.844, -14.639], [0.865, 6.495, -14.624], [0.776, 9.999, -14.502], [3.148, 3.064, -14.561], [5.45, 4.667, -14.369], [5.431, 8.206, -14.312], [5.038, 1.207, -13.907], [1.673, 0.939, -13.292], [2.185, 8.4, -12.667], [0.808, 3.483, -12.468], [0.158, 6.294, -12.45], [4.687, 3.184, -12.432], [3.465, 5.436, -12.489], [5.944, 10.008, -12.401], [3.55, 10.585, -12.353], [4.454, 7.722, -12.199], [4.676, 2.786, -10.684], [3.199, 10.881, -10.631], [1.522, 2.742, -10.525], [1.614, 8.19, -10.501], [4.694, 8.106, -10.482], [6.268, 10.868, -10.464], [0.03, 5.467, -10.413], [3.153, 5.438, -10.385], [3.102, 1.854, -9.984], [6.266, 1.806, -9.953], [1.574, 9.988, -9.892], [1.583, 4.536, -9.834], [4.743, 4.597, -9.823], [0.061, 7.273, -9.818], [4.735, 9.956, -9.794], [3.084, 7.225, -9.762], [3.148, 1.809, -7.99], [6.265, 1.815, -7.955], [1.586, 10.003, -7.915], [4.706, 9.972, -7.874], [4.728, 4.528, -7.87], [0.007, 7.284, -7.861], [1.578, 4.537, -7.863], [3.145, 7.264, -7.829], [1.561, 2.715, -7.362], [0.003, 0.011, -7.342], [4.712, 2.713, -7.337], [0.011, 5.446, -7.306], [3.14, 0.014, -7.327], [3.148, 5.432, -7.292], [1.577, 8.192, -7.288], [4.719, 8.163, -7.275], [-0.0, 0.002, -5.447], [3.144, 0.009, -5.438], [1.57, 2.711, -5.456], [0.0, 5.45, -5.416], [4.712, 2.716, -5.442], [3.146, 5.444, -5.406], [1.572, 8.182, -5.407], [4.719, 8.176, -5.4], [4.718, 9.998, -4.759], [1.571, 9.999, -4.757], [-0.002, 1.815, -4.767], [4.721, 4.534, -4.758], [3.14, 1.82, -4.76], [1.571, 4.529, -4.763], [0.003, 7.264, -4.748], [3.144, 7.263, -4.749], [4.718, 9.988, -2.798], [1.573, 9.988, -2.798], [0.0, 1.816, -2.798], [4.718, 4.54, -2.798], [3.145, 1.816, -2.798], [1.573, 4.54, -2.798], [0.0, 7.264, -2.798], [3.145, 7.264, -2.798], [0.0, 0.0, -2.226], [3.145, 0.0, -2.226], [1.573, 2.724, -2.226], [0.0, 5.448, -2.226], [4.718, 2.724, -2.226], [3.145, 5.448, -2.226], [1.573, 8.172, -2.226], [4.718, 8.172, -2.226], [0.0, 0.0, -0.334], [3.145, 0.0, -0.334], [1.573, 2.724, -0.334], [0.0, 5.448, -0.334], [4.718, 2.724, -0.334], [3.145, 5.448, -0.334], [1.573, 8.172, -0.334], [4.718, 8.172, -0.334], [4.718, 9.988, 0.334], [1.573, 9.988, 0.334], [0.0, 1.816, 0.334], [4.718, 4.54, 0.334], [3.145, 1.816, 0.334], [1.573, 4.54, 0.334], [0.0, 7.264, 0.334], [3.145, 7.264, 0.334], [4.718, 9.988, 2.3], [1.573, 9.988, 2.3], [0.0, 1.816, 2.3], [4.718, 4.54, 2.3], [3.145, 1.816, 2.3], [1.573, 4.54, 2.3], [0.0, 7.264, 2.3], [3.145, 7.264, 2.3], [0.0, 0.0, 2.872], [3.145, 0.0, 2.872], [1.573, 2.724, 2.872], [0.0, 5.448, 2.872], [4.718, 2.724, 2.872], [3.145, 5.448, 2.872], [1.573, 8.172, 2.872], [4.718, 8.172, 2.872], [-0.002, 0.003, 4.769], [3.145, 0.002, 4.772], [1.57, 2.722, 4.773], [-0.001, 5.45, 4.77], [4.718, 2.723, 4.768], [3.145, 5.447, 4.77], [1.568, 8.176, 4.776], [4.719, 8.175, 4.772], [4.72, 9.994, 5.426], [1.57, 9.998, 5.428], [-0.004, 1.815, 5.434], [4.719, 4.536, 5.422], [3.147, 1.82, 5.429], [1.571, 4.539, 5.423], [-0.003, 7.263, 5.425], [3.146, 7.265, 5.415], [3.148, 7.267, 7.384], [4.722, 4.535, 7.388], [4.72, 9.994, 7.397], [1.571, 4.538, 7.394], [3.151, 1.823, 7.401], [1.571, 10.001, 7.405], [6.284, 1.811, 7.408], [6.286, 7.259, 7.417], [1.579, 8.181, 7.922], [4.708, 8.187, 7.942], [6.287, 5.428, 7.954], [3.152, 5.445, 7.939], [1.57, 2.718, 7.952], [3.153, 0.012, 7.956], [4.72, 2.73, 7.978], [6.283, 0.002, 7.988], [1.575, 8.182, 9.831], [3.157, 5.45, 9.822], [1.56, 2.716, 9.848], [4.705, 8.192, 9.868], [3.165, 0.015, 9.862], [6.284, 5.427, 9.89], [4.729, 2.744, 9.894], [6.276, 10.887, 9.912], [-0.006, 7.267, 10.349], [3.142, 7.244, 10.516], [1.586, 10.006, 10.522], [1.613, 4.525, 10.519], [3.15, 1.841, 10.57], [6.28, 1.813, 10.575], [4.676, 4.547, 10.644], [4.705, 9.997, 10.654], [2.889, 10.857, 12.754], [2.897, 3.561, 12.76], [2.866, 7.234, 12.963], [1.247, 1.761, 12.952], [1.272, 9.06, 12.984], [1.306, 5.385, 12.988], [5.088, 1.762, 13.087], [5.098, 9.066, 13.078], [5.086, 5.376, 13.104], [0.47, 7.214, 14.379], [0.51, 3.567, 14.402], [0.509, 10.869, 14.417], [4.421, 10.833, 14.694], [4.426, 3.599, 14.705], [4.432, 7.224, 14.771], [2.671, 1.768, 15.044], [2.576, 9.046, 15.158], [2.593, 5.382, 15.147], [5.768, 5.395, 16.305], [5.771, 9.031, 16.308], [5.794, 1.776, 16.325], [1.336, 3.57, 16.65], [1.32, 7.217, 16.633], [1.342, 10.884, 16.652], [3.682, 3.567, 17.008], [3.671, 7.21, 17.032], [3.689, 10.866, 16.999], [6.134, 3.586, 18.524], [6.141, 7.21, 18.515], [6.145, 10.85, 18.522], [4.485, 5.401, 18.496], [4.49, 9.037, 18.476], [4.492, 1.763, 18.496], [2.0, 5.395, 18.477], [1.995, 9.033, 18.445], [2.0, 1.767, 18.482], [3.645, 3.581, 19.935], [3.658, 7.235, 19.947], [3.644, 10.83, 19.932], [1.32, 3.582, 20.379], [1.325, 7.237, 20.387], [1.317, 10.849, 20.411], [5.728, 5.416, 20.731], [5.751, 9.039, 20.699], [5.712, 1.746, 20.731], [2.57, 5.44, 21.83], [2.56, 9.025, 21.835], [2.58, 1.726, 21.85], [4.504, 3.589, 22.134], [4.472, 7.277, 22.205], [4.472, 10.792, 22.176], [0.519, 3.564, 22.618], [0.516, 7.27, 22.66], [0.498, 10.822, 22.679], [3.019, 3.578, 23.935], [2.988, 7.3, 24.09], [2.955, 10.744, 24.015], [1.383, 5.416, 24.023], [1.293, 9.047, 24.271], [1.357, 1.762, 24.116], [5.161, 5.431, 24.042], [5.186, 9.041, 24.164], [5.171, 1.726, 24.137]]}, "structure_relaxed_in_r2scan": {"lattice_angstrom": [[6.291, 0.0, 0.0], [0.0, 10.896, 0.0], [-2.565, -2.922, 40.434]], "species": ["Pd", "Pd", "Si", "Si", "Si", "Pd", "Pd", "Pd", "Pd", "Pd", "Pd", "Pd", "Pd", "Si", "Pd", "Pd", "Si", "Si", "N", "N", "N", "N", "N", "N", "N", "N", "Ga", "Ga", "Ga", "Ga", "Ga", "Ga", "Ga", "Ga", "N", "N", "N", "N", "N", "N", "N", "N", "Al", "Al", "Al", "Al", "Al", "Al", "Al", "Al", "N", "N", "N", "N", "N", "N", "N", "N", "Ga", "Ga", "Ga", "Ga", "Ga", "Ga", "Ga", "Ga", "N", "N", "N", "N", "N", "N", "N", "N", "Al", "Al", "Al", "Al", "Al", "Al", "Al", "Al", "N", "N", "N", "N", "N", "N", "N", "N", "Ga", "Ga", "Ga", "Ga", "Ga", "Ga", "Ga", "Ga", "N", "N", "N", "N", "N", "N", "N", "N", "Al", "Al", "Al", "Al", "Al", "Al", "Al", "Al", "N", "N", "N", "N", "N", "N", "N", "N", "Ga", "Ga", "Ga", "Ga", "Ga", "Ga", "Ga", "Ga", "N", "N", "N", "N", "N", "N", "N", "N", "Al", "Al", "Al", "Al", "Al", "Al", "Al", "Al", "N", "N", "N", "N", "N", "N", "N", "N", "Ga", "Ga", "Ga", "Ga", "Ga", "Ga", "Ga", "Ga", "Pd", "Pd", "Pd", "Si", "Si", "Si", "Pd", "Pd", "Pd", "Pd", "Pd", "Pd", "Si", "Si", "Si", "Pd", "Pd", "Pd", "Pd", "Pd", "Pd", "Si", "Si", "Si", "Pd", "Pd", "Pd", "Pd", "Pd", "Pd", "Si", "Si", "Si", "Pd", "Pd", "Pd", "Pd", "Pd", "Pd", "Si", "Si", "Si", "Pd", "Pd", "Pd", "Pd", "Pd", "Pd", "Si", "Si", "Si", "Pd", "Pd", "Pd", "Pd", "Pd", "Pd", "Si", "Si", "Si", "Pd", "Pd", "Pd"], "cartesian_positions_angstrom": [[3.163, 6.53, -14.918], [3.219, 10.013, -14.774], [0.838, 2.9, -14.704], [0.866, 6.472, -14.645], [0.854, 9.875, -14.501], [3.158, 3.064, -14.697], [5.473, 4.641, -14.384], [5.438, 8.19, -14.311], [4.956, 1.28, -13.785], [1.67, 0.905, -13.377], [2.177, 8.456, -12.665], [0.817, 3.412, -12.494], [0.197, 6.275, -12.456], [4.688, 3.24, -12.376], [3.456, 5.363, -12.515], [5.96, 10.031, -12.416], [3.544, 10.625, -12.36], [4.463, 7.659, -12.211], [4.676, 2.798, -10.641], [3.208, 10.895, -10.628], [1.517, 2.734, -10.507], [1.619, 8.196, -10.475], [4.686, 8.098, -10.494], [6.27, 10.862, -10.457], [0.024, 5.477, -10.395], [3.152, 5.437, -10.38], [3.098, 1.863, -9.966], [6.262, 1.804, -9.951], [1.581, 9.995, -9.899], [1.578, 4.535, -9.848], [4.74, 4.609, -9.806], [0.061, 7.278, -9.826], [4.733, 9.95, -9.814], [3.082, 7.22, -9.764], [3.148, 1.811, -7.971], [6.263, 1.815, -7.942], [1.587, 10.006, -7.909], [4.703, 9.97, -7.884], [4.727, 4.532, -7.851], [0.004, 7.289, -7.856], [1.577, 4.537, -7.854], [3.146, 7.263, -7.822], [1.56, 2.718, -7.362], [0.001, 0.01, -7.349], [4.712, 2.717, -7.333], [0.012, 5.45, -7.31], [3.141, 0.014, -7.328], [3.144, 5.432, -7.293], [1.577, 8.194, -7.296], [4.718, 8.164, -7.28], [-0.002, 0.001, -5.444], [3.147, 0.008, -5.432], [1.57, 2.712, -5.447], [0.002, 5.453, -5.411], [4.712, 2.718, -5.431], [3.147, 5.446, -5.401], [1.573, 8.184, -5.406], [4.719, 8.177, -5.397], [4.719, 9.996, -4.762], [1.572, 9.999, -4.763], [-0.002, 1.815, -4.771], [4.721, 4.537, -4.763], [3.14, 1.82, -4.763], [1.571, 4.531, -4.768], [0.004, 7.266, -4.754], [3.143, 7.264, -4.756], [4.718, 9.988, -2.798], [1.573, 9.988, -2.798], [0.0, 1.816, -2.798], [4.718, 4.54, -2.798], [3.145, 1.816, -2.798], [1.573, 4.54, -2.798], [0.0, 7.264, -2.798], [3.145, 7.264, -2.798], [0.0, 0.0, -2.226], [3.145, 0.0, -2.226], [1.573, 2.724, -2.226], [0.0, 5.448, -2.226], [4.718, 2.724, -2.226], [3.145, 5.448, -2.226], [1.573, 8.172, -2.226], [4.718, 8.172, -2.226], [0.0, 0.0, -0.334], [3.145, 0.0, -0.334], [1.573, 2.724, -0.334], [0.0, 5.448, -0.334], [4.718, 2.724, -0.334], [3.145, 5.448, -0.334], [1.573, 8.172, -0.334], [4.718, 8.172, -0.334], [4.718, 9.988, 0.334], [1.573, 9.988, 0.334], [0.0, 1.816, 0.334], [4.718, 4.54, 0.334], [3.145, 1.816, 0.334], [1.573, 4.54, 0.334], [0.0, 7.264, 0.334], [3.145, 7.264, 0.334], [4.718, 9.988, 2.3], [1.573, 9.988, 2.3], [0.0, 1.816, 2.3], [4.718, 4.54, 2.3], [3.145, 1.816, 2.3], [1.573, 4.54, 2.3], [0.0, 7.264, 2.3], [3.145, 7.264, 2.3], [0.0, 0.0, 2.872], [3.145, 0.0, 2.872], [1.573, 2.724, 2.872], [0.0, 5.448, 2.872], [4.718, 2.724, 2.872], [3.145, 5.448, 2.872], [1.573, 8.172, 2.872], [4.718, 8.172, 2.872], [0.002, 0.006, 4.763], [3.147, 0.006, 4.766], [1.574, 2.724, 4.768], [0.002, 5.452, 4.766], [4.723, 2.725, 4.763], [3.148, 5.448, 4.766], [1.571, 8.179, 4.77], [4.723, 8.177, 4.766], [4.722, 9.998, 5.427], [1.572, 10.002, 5.431], [0.0, 1.818, 5.441], [4.722, 4.536, 5.427], [3.152, 1.823, 5.435], [1.573, 4.539, 5.428], [0.0, 7.264, 5.429], [3.149, 7.267, 5.416], [3.152, 7.272, 7.374], [4.726, 4.536, 7.384], [4.722, 10.0, 7.384], [1.574, 4.541, 7.388], [3.159, 1.829, 7.393], [1.574, 10.008, 7.394], [6.292, 1.816, 7.401], [6.291, 7.262, 7.406], [1.586, 8.19, 7.927], [4.712, 8.196, 7.944], [6.289, 5.429, 7.968], [3.157, 5.448, 7.948], [1.58, 2.72, 7.97], [3.157, 0.02, 7.97], [4.728, 2.732, 8.002], [6.284, 0.008, 8.002], [1.587, 8.195, 9.823], [3.163, 5.458, 9.821], [1.582, 2.716, 9.851], [4.714, 8.199, 9.851], [3.17, 0.025, 9.856], [6.286, 5.432, 9.89], [4.747, 2.75, 9.905], [6.271, 10.891, 9.903], [0.005, 7.276, 10.33], [3.157, 7.26, 10.507], [1.583, 10.018, 10.546], [1.617, 4.53, 10.541], [3.171, 1.844, 10.635], [6.305, 1.812, 10.607], [4.674, 4.551, 10.686], [4.703, 10.002, 10.678], [2.805, 10.881, 12.759], [2.819, 3.547, 12.744], [2.782, 7.194, 12.928], [1.131, 1.746, 12.938], [1.194, 9.078, 12.96], [1.199, 5.338, 13.006], [4.976, 1.746, 13.149], [5.0, 9.063, 13.1], [4.999, 5.361, 13.152], [0.422, 7.221, 14.333], [0.436, 3.55, 14.413], [0.436, 10.845, 14.428], [4.352, 10.835, 14.683], [4.345, 3.573, 14.692], [4.372, 7.205, 14.746], [2.565, 1.767, 15.069], [2.567, 9.045, 15.095], [2.559, 5.362, 15.113], [5.846, 5.403, 16.342], [5.834, 9.009, 16.342], [5.868, 1.758, 16.38], [1.346, 3.569, 16.639], [1.327, 7.216, 16.59], [1.345, 10.847, 16.641], [3.695, 3.57, 16.997], [3.672, 7.203, 17.004], [3.693, 10.852, 16.985], [6.146, 3.587, 18.528], [6.163, 7.209, 18.521], [6.154, 10.83, 18.532], [4.503, 5.405, 18.471], [4.503, 9.02, 18.456], [4.504, 1.754, 18.474], [2.024, 5.385, 18.492], [2.02, 9.03, 18.45], [2.021, 1.763, 18.452], [3.663, 3.579, 19.928], [3.666, 7.228, 19.938], [3.656, 10.822, 19.925], [1.345, 3.58, 20.357], [1.338, 7.219, 20.4], [1.34, 10.828, 20.396], [5.742, 5.422, 20.71], [5.756, 9.019, 20.702], [5.723, 1.745, 20.704], [2.592, 5.45, 21.855], [2.598, 9.0, 21.881], [2.582, 1.729, 21.839], [4.507, 3.566, 22.123], [4.482, 7.255, 22.195], [4.487, 10.785, 22.153], [0.531, 3.583, 22.586], [0.525, 7.252, 22.686], [0.507, 10.821, 22.649], [3.02, 3.567, 23.941], [3.033, 7.285, 24.123], [2.979, 10.768, 24.001], [1.405, 5.396, 24.032], [1.335, 9.052, 24.234], [1.372, 1.764, 24.072], [5.183, 5.407, 24.039], [5.205, 9.055, 24.155], [5.182, 1.759, 24.066]]}}], "run_times": ["structure search with the learned potential PET-MAD, 2 runs (108 to 225 atoms): 706 to 1,051 s each on 16 vCPUs (AMD EPYC).", "r²SCAN relaxation in our DFT code, 2 runs (108 to 225 atoms): 511 to 653 s each on 16 vCPUs (AMD EPYC, Intel Xeon).", "r²SCAN single point in our DFT code (108 atoms): 1,150 s on 16 vCPUs (Intel Xeon).", "r²SCAN single point in our DFT code (225 atoms): 519 s on 16 vCPUs (AMD EPYC)."]}